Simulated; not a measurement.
{"material": "amorphous Sb₃₁Ge₂₂Se₄₇", "nominal_atomic_percent": {"Ge": 22.0, "Sb": 31.0, "Se": 47.0}, "how_its_cells_were_made": "A learned potential (a NEP) cooled 6 melts of about 100 atoms (starting temperature 1200 K) at 0.7 K/ps, under 0.3 GPa, and another, PET-MAD, annealed them. VASP, in r²SCAN+rVV10 without spin, then relaxed each glass's atoms and volume at 0 K. The melts were cooled under a load, which was chosen to bring six trial glasses near their measured densities. So fast a quench leaves more disorder than a real glass has, and the composition may really crystallise or unmix.", "cell": "Number 6 of 6. One cell's values scatter about the glass's.", "atoms_in_the_cell": {"Ge": 22, "Sb": 32, "Se": 48}, "structure": {"method": "A learned potential's quench, last relaxed in r²SCAN+rVV10 by our DFT code.", "cubic_cell_side_angstrom": 14.536, "positions_angstrom": {"Ge": [[5.83, 13.33, 1.1], [0.36, 9.48, 11.67], [13.74, 3.5, 0.54], [8.35, 4.99, 11.24], [14.32, 13.75, 14.41], [0.76, 8.43, 5.8], [1.73, 0.65, 10.08], [4.58, 5.81, 9.97], [6.71, 3.19, 11.08], [11.38, 3.69, 6.16], [2.55, 6.95, 10.94], [5.1, 5.85, 5.95], [3.72, 3.88, 0.73], [7.25, 3.84, 14.36], [13.43, 1.73, 12.06], [11.66, 8.57, 13.39], [4.73, 4.53, 3.02], [12.44, 12.49, 2.37], [4.05, 13.54, 7.36], [8.04, 3.89, 5.22], [12.46, 6.79, 4.42], [8.35, 13.0, 13.34]], "Sb": [[6.98, 2.26, 8.61], [11.15, 8.07, 6.36], [2.2, 10.29, 8.28], [4.39, 14.35, 13.56], [2.18, 6.15, 0.73], [2.71, 12.88, 3.0], [4.96, 9.96, 11.62], [8.73, 7.97, 4.9], [3.14, 10.89, 0.93], [9.49, 1.78, 6.04], [8.25, 13.63, 9.84], [10.74, 5.58, 7.95], [11.93, 10.26, 3.98], [3.99, 2.29, 8.71], [0.2, 1.39, 3.45], [8.52, 5.36, 3.02], [10.4, 0.1, 3.95], [9.25, 10.1, 2.94], [6.19, 11.15, 5.29], [11.94, 9.82, 10.33], [13.69, 5.46, 11.14], [12.13, 13.36, 5.87], [11.49, 11.22, 12.87], [3.23, 7.74, 2.99], [12.98, 8.22, 2.18], [10.93, 2.56, 12.84], [1.8, 0.43, 1.17], [12.8, 0.85, 7.91], [7.01, 7.15, 10.0], [7.91, 5.03, 7.61], [9.87, 10.61, 8.37], [12.11, 1.93, 2.32]], "Se": [[3.67, 13.53, 9.71], [14.36, 6.25, 5.78], [1.56, 5.09, 12.03], [2.98, 5.58, 4.51], [5.44, 5.33, 14.36], [6.3, 13.13, 12.09], [5.65, 3.43, 5.13], [14.25, 10.14, 6.98], [5.72, 10.95, 0.99], [6.38, 13.1, 7.02], [12.36, 4.77, 13.38], [1.03, 9.12, 3.53], [0.73, 2.44, 13.5], [10.43, 13.14, 8.33], [7.95, 11.06, 10.02], [0.33, 4.96, 2.1], [4.83, 9.25, 9.18], [14.14, 13.91, 11.95], [10.2, 3.58, 10.46], [3.53, 1.09, 6.37], [5.06, 14.04, 3.2], [0.79, 7.93, 9.69], [13.86, 2.95, 10.05], [3.55, 4.81, 7.96], [9.93, 14.04, 11.91], [6.14, 6.5, 3.22], [8.95, 5.29, 13.55], [12.09, 0.16, 0.38], [2.82, 8.65, 12.63], [11.51, 4.62, 3.92], [14.1, 11.52, 0.75], [2.88, 8.25, 6.78], [10.66, 7.77, 11.33], [6.52, 8.02, 12.38], [14.16, 13.42, 4.1], [7.1, 8.99, 6.61], [10.71, 7.63, 0.85], [2.92, 11.83, 6.23], [4.43, 3.83, 11.36], [0.48, 14.11, 8.27], [13.58, 2.79, 6.35], [2.78, 12.3, 13.3], [9.04, 10.76, 13.61], [7.08, 1.86, 13.03], [13.93, 7.78, 13.25], [8.54, 11.96, 4.61], [8.12, 13.99, 0.95], [7.76, 2.99, 1.94]]}}, "density": {"method": "The volume that VASP's r²SCAN+rVV10 gave after the learned potential's quench.", "known_error": "It was about 4% under the measured density in 32 chalcogenide glasses and films.", "g_per_cm3": 5.02}, "thermal_conductivity": {"method": "Calculated by the harmonic theory of Allen and Feldman, in r²SCAN+rVV10 without spin, by our plane-wave PAW DFT code. That relaxed the cell's atoms again at its volume, to 0.003 eV/Å, and found its force constants by perturbation theory, at 300 eV and Γ. They were interpolated to 4×4×4 wavevectors, with the long-ranged forces of the Born charges. A mode's diffusivity sums its couplings to the others by the heat flux, and we gave that sum's delta function a Gaussian's standard deviation of 0.36 meV, which is four spacings of the lower half of the modes. The modes have Bose–Einstein statistics, and the structure is frozen at every temperature. Anharmonicity, the long free paths of sound waves, any electrons' heat and a film's interfaces are left out.", "known_error": "It usually reads low, and it failed its check on changes. For about 35 chalcogenide glasses and films at room temperature, it gave a median of about 0.75 of the measured value, and 0.6 to 1.15 for eight in ten. Most bulk selenides read about 0.7, as did Ge₂Sb₂Te₅, the best-measured film, while one laboratory's films and two Te-rich glasses mostly read high. It followed the changes among bulk Ge–Ga–Se glasses, but among like tellurides it did worse than assuming none. Other temperatures are unchecked, and many such glasses soften or crystallise below 600 K.", "at_300_k_w_per_m_k": 0.15, "along_x_y_and_z_at_300_k_w_per_m_k": [0.162, 0.132, 0.155], "by_temperature_w_per_m_k": {"100 K": 0.137, "150 K": 0.144, "200 K": 0.147, "250 K": 0.149, "300 K": 0.15, "400 K": 0.151, "500 K": 0.151, "600 K": 0.151}}, "dielectric_response": {"method": "Perturbation theory in r²SCAN+rVV10 by our DFT code, on one shifted k-point, with the ions' part from the harmonic modes at Γ. One soft mode can dominate that part in a cell.", "known_error": "These weren't checked against measurements, and defect levels in a quenched cell's gap can inflate them. In 99 chalcogenide cells the electronic constant was a median 6% above that of a method in VASP, and the static one 9%. In this cell, the program warned that the k-points may be too few for this response.", "electronic_dielectric_constant": 12.1, "static_dielectric_constant": 24.8, "mean_born_charges_e": {"Ge": 2.08, "Sb": 1.63, "Se": -2.04}}, "run_times": ["r²SCAN+rVV10 relaxation, perturbation theory with a field and Allen–Feldman sums in our DFT code (102 atoms): 1,088 s on 16 vCPUs (AMD EPYC)."]}